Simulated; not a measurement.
{"formula": "CsCaDyCl6", "space_group": "P312", "property": "refractive index and optical absorption", "method": {"name": "r²SCAN+rVV10 by independent particles, moved to HSE06's gap, without excitons, local fields, phonons or spin–orbit coupling", "program": "our DFT code", "known_error": "We have no test with 4f electrons held in the core, and in our tests on 54 other crystals with direct gaps over 1.2 eV, it missed the refractive index measured below the gap by 3% on average."}, "notes": ["The 4f electrons of Dy are held in the core, so every transition from or to them is missing, and the real crystal can absorb light below these onsets.", "The onsets rest on HSE06's gap, which is too narrow in such halides, and leave out excitons, which lower a real edge and so take back part of that error. In our tests on five, that gap lay from 1.5 eV under the measured edge of absorption to 0.3 above it.", "Coordinates of k are in the reciprocal axes of the conventional cell.", "The remaining notes are on the crystal's structure and ground state.", "Dy is calculated as trivalent, with its 4f electrons held in the core, so their moment and levels are left out. Its PAW file is pslibrary's, regenerated with an added f projector that was set by agreement with VASP.", "The gap in r²SCAN+rVV10 is usually too narrow, but the 4f levels that are left out, above all Pr's and Tb's, can really lie inside a wide gap, and make the real one narrower still."], "values": {"refractive_index_at_long_wavelengths": 1.6, "electronic_permittivity": 2.57, "refractive_index_at_589_nm": 1.62, "refractive_index_at_589_nm_by_polarisation": {"across c": 1.63, "along c": 1.62}, "birefringence_at_long_wavelengths": 0.004, "birefringence_at_589_nm": 0.004, "abbe_number": 45, "onset_of_direct_absorption_at_1_per_μm_eV": 7.06, "onset_above_band_gap_eV": 0.06, "onset_of_direct_absorption_at_10_per_μm_eV": 7.16, "direct_absorption_at_589_nm_per_μm": 0, "efficiency_of_an_ideal_solar_cell_0.5_μm_thick_by_direct_absorption_percent": 0.0}, "structure": {"cell": {"a": 7.05, "c": 7.339}, "sites": [["Cs", "1a", 0, 0, 0], ["Ca", "1d", "1/3", "2/3", 0.5], ["Dy", "1f", "2/3", "1/3", 0.5], ["Cl", "6l", 0.3859, 0.0093, 0.7087]], "relaxed_in": "r²SCAN+rVV10", "starting_structure": "a calculated one from the Alexandria database"}, "ground_state": {"method": "r²SCAN+rVV10", "program": "our DFT code", "energy_above_hull_meV_per_atom": 41, "magnetic_order_without_4f_moments": "none"}, "notes_on_the_results": {"notes": ["Every transition is moved up by 0.92 eV, which makes the least direct gap 7.06 eV, as in HSE06. The band gap in HSE06 is 7.00 eV, and without phonons nothing is absorbed between the two.", "The transition across r²SCAN+rVV10's least direct gap, at a point near k = (0.43, 0, 0), is weak: its Kane energy 2|p|²/m is 0.09 eV, as a mean over polarisations (0.06 across c and 0.15 along c). The first transition at that point whose mean Kane energy is 1 eV or more lies 0.26 eV higher.", "Up to 14 eV, the mean ε₂, smoothed by 0.1 eV, has peaks of 4.7 at 7.5 eV, 3.2 at 8.6 eV and 3.9 at 10.2 eV."]}, "run_times": {"this_property": ["Our DFT code, HSE06 single point with band energies (9 atoms, 3×3×3 k-mesh, bands at 7 k-points): 91 s on 16 vCPUs (Intel Xeon).", "Our DFT code, r²SCAN+rVV10 single point with independent-particle optics (9 atoms, 4×4×4 k-mesh, 105 bands, k·p interpolation between the k-points): 66 s on 4 vCPUs (Intel Xeon).", "Our DFT code, r²SCAN+rVV10 single point with independent-particle optics (9 atoms, 4×4×4 k-mesh, 1 k-point for the optics, 43 empty bands): 38 s on 4 vCPUs (Intel Xeon).", "Together these used 31 vCPU-minutes."]}}